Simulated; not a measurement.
{"formula": "Fe2Pt8Ag", "space_group": "C2/m", "property": "relaxed structure and formation energy", "method": {"name": "r²SCAN", "program": "our DFT code", "known_error": "On magnetic metals in our tests, it missed measured formation enthalpies by 0.08 eV per atom and volumes by 2% on average. Its competing phases and elements may have used any of our builds. Put on one zero, their energies agreed within 0.13 meV per atom in nine of ten, but about one magnetic run in fifty ended in another state."}, "notes": ["A learned potential took the relaxation's first steps, and DFT finished it. No distortion of lower symmetry was looked for, except any that an order of spins or orbitals brings, so the crystal may be unstable against one.", "The values with spin–orbit coupling rest on a further run, with no atom moved and the spins started along c. All the others leave it out. In our tests on six compounds, our DFT code and VASP differed by 0.01 eV per atom on average in the coupling's effect on the formation energy.", "The hull is built from a list of measured and predicted phases of these elements, in the same method. Most of those were relaxed by a learned potential and then loosely by DFT, which in a few left the potential's cell as it was.", "In our tests the cohesive energies of 22 transition metals missed by 0.4 eV per atom on average, and a compound carries its elements' errors in proportion.", "The states at the Fermi level are averaged over about 0.1 eV.", "A label such as Pt1 counts that element's sites, in the structure's order.", "The formation energy is relative to ferromagnetic bcc Fe, fcc Pt and fcc Ag.", "Our list of phases has no other structure of this formula, so none was compared.", "r²SCAN puts the magnetic metals Cr, Fe and Co too low in energy beside many of their compounds, so one that has been made can seem unstable, most of all where that element is among its competing phases. In our tests, the formation energies of CoSb, Co₂P, Zr₂Co, HfCo₂, FeGe, FeSi and Cr₃Si lay about 0.1 to 0.2 eV per atom above measured ones, but those of Pt's alloys with Cr or Fe (CrPt₃, FePt, FePt₃ and Fe₃Pt) lay about as far below.", "r²SCAN can give a metal moments that are too large, or that the real one lacks, and can choose the wrong order."], "values": {"formation_energy_eV_per_atom": -0.179, "energy_above_hull_meV_per_atom": 60, "cohesive_energy_eV_per_atom": 5.42, "band_gap_eV": 0.0, "states_at_fermi_level_per_eV_per_atom": 0.65, "unenhanced_sommerfeld_coefficient_mJ_per_K2_per_mol_of_atoms": 1.53, "density_g_per_cm3": 17.88, "volume_Å3_per_atom": 15.03, "magnetic_order": "ferromagnetic", "kind_of_order_is_decided_in_this_method": true, "net_moment_μB_per_formula_unit": 9.22, "formation_energy_with_spin_orbit_eV_per_atom": -0.16, "band_gap_with_spin_orbit_eV": 0.0, "states_at_fermi_level_with_spin_orbit_per_eV_per_atom": 0.66, "dimensions_of_bonding": 3, "is_polar": false, "nearest_neighbours_Å": {"Fe–Pt": 2.63, "Pt–Ag": 2.77}, "neighbours": {"Fe": "10 Pt at 2.63 to 2.75 Å and 2 Fe at 2.92 Å [cuboctahedron]", "Pt1": "3 Fe (2 at 2.68 and 1 at 2.72 Å), 8 Pt at 2.72 to 2.98 Å and 1 Ag at 2.86 Å [cuboctahedron]", "Pt2": "3 Fe (1 at 2.65 and 2 at 2.75 Å), 8 Pt at 2.72 to 2.82 Å and 1 Ag at 2.77 Å [cuboctahedron]", "Pt3": "3 Fe (2 at 2.63 and 1 at 2.70 Å), 7 Pt at 2.72 to 2.96 Å and 2 Ag at 2.86 Å [cuboctahedron]", "Pt4": "1 Fe at 2.67 Å, 9 Pt at 2.73 to 2.96 Å and 2 Ag at 2.83 Å [cuboctahedron]", "Ag": "12 Pt (2 at 2.77, 4 at 2.83 and 6 at 2.86 Å) [cuboctahedron]"}, "shortest_distances_of_other_pairs_Å": {"Fe–Ag": 3.85, "Ag–Ag": 3.91}, "lowest_mixture_of_other_formulas": [{"formula": "FePt3", "space_group": "Pm-3m", "share_of_atoms": 0.545, "formation_energy_eV_per_atom": -0.297, "structure_is_from": "the Materials Project"}, {"formula": "FePt5", "space_group": "Cmmm", "share_of_atoms": 0.273, "formation_energy_eV_per_atom": -0.225, "structure_is_from": "OQMD"}, {"formula": "PtAg", "space_group": "R-3m", "share_of_atoms": 0.182, "formation_energy_eV_per_atom": -0.082, "structure_is_from": "the Materials Project"}], "energy_above_that_mixture_meV_per_atom": 60}, "structure": {"cell": {"a": 14.059, "b": 3.91, "c": 6.27, "beta": 106.35}, "sites": [["Fe", "4i", 0.2731, 0, 0.349], ["Pt", "4i", 0.1006, 0, 0.465], ["Pt", "4i", 0.1829, 0, 0.916], ["Pt", "4i", 0.3544, 0, 0.7932], ["Pt", "4i", 0.4516, 0, 0.2785], ["Ag", "2a", 0, 0, 0]], "relaxed_in": "r²SCAN", "before_relaxation": {"source": "a calculated one from the Alexandria database", "space_group": "C2/m", "cell": {"a": 14.208, "b": 3.92, "c": 6.298, "beta": 105.85}, "sites": [["Fe", "4i", 0.2724, 0, 0.3521], ["Pt", "4i", 0.1, 0, 0.4633], ["Pt", "4i", 0.1834, 0, 0.9137], ["Pt", "4i", 0.3551, 0, 0.796], ["Pt", "4i", 0.4512, 0, 0.2789], ["Ag", "2a", 0, 0, 0]]}}, "run_times": {"relaxation_and_ground_state": ["The learned potential PET-OMat, first guess at the structure, which DFT may not use (11 atoms): 10 s on 4 vCPUs (AMD EPYC).", "Our DFT code, r²SCAN single point, 2 runs (11 atoms): 12 s (200 k-points, light settings) and 17 s (72 k-points, spin-polarised) on 4 vCPUs (AMD EPYC).", "Our DFT code, r²SCAN single point, 22 runs (spin-polarised): from 9 s (11 atoms, 200 k-points, light settings) to 66 s (22 atoms, 294 k-points) on 16 vCPUs, summing to 8.7 min.", "Our DFT code, r²SCAN relaxation, 3 runs (spin-polarised): from 22 s (11 atoms, 240 k-points, 5 steps) to 94 s (22 atoms, 294 k-points, 4 steps) on 16 vCPUs (AMD EPYC), summing to 2.6 min.", "Our DFT code, r²SCAN single point with band energies (11 atoms, 588 k-points, bands at 404 k-points, spin-polarised): 62 s on 16 vCPUs (AMD EPYC).", "Our DFT code, r²SCAN single point with density of states (11 atoms, 135 k-points, 1,080-point k-mesh for the density of states, spin-polarised): 17 s on 16 vCPUs (AMD EPYC).", "Our DFT code, r²SCAN+SOC single point with density of states (11 atoms, 135 k-points, 1,080-point k-mesh for the density of states): 60 s on 16 vCPUs (AMD EPYC).", "Together these used 3.7 vCPU-hours."]}}